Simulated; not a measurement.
{"material": "rutile TiO₂ with 2 Al for Ti and 1 O vacancy in 8 formula units, in the lowest arrangement found, as a (100) film at 0% biaxial strain", "wanted": "its permittivity, soft modes and gap, as a capacitor's dielectric", "series": ["rutile TiO₂ with 2 Al for Ti and 1 O vacancy in 8 formula units, in the lowest arrangement found, as a (hkl) film at 0% biaxial strain: the film's plane changes", "rutile TiO₂ with n times 2 Al for Ti and 1 O vacancy, in the lowest arrangement found, as a (100) film at 0% biaxial strain: the share changes", "rutile TiO₂ with 2 Al for Ti and 1 O vacancy in 8 formula units, in the lowest arrangement found, as a (100) film under biaxial strain: the strain changes"], "method": "Plane-wave PAW DFT in VASP 6.6.1 (a patched build, r10), at 0 K and without spin, in a neutral periodic cell, Ti₆Al₂O₁₅. It has a cutoff of 600 eV, mostly the GW potentials, a correction for Pulay stress, and 16 k-points, moved a quarter of a step off Γ. The learned potential PET-MAD relaxed all 16 distinct arrangements of the added and missing atoms, and the film keeps the stress-free cell's. It then searched for distortions from 33 shaken starts, and PBEsol relaxed its lowest 2 minima and went on from the lowest. The arrangements had two searches, of which the second and longer favoured symmetric ones, and replaced the first only if PBEsol put it 3 meV per formula unit lower. As the cell repeats, its added Al atoms form endless sheets of sites under 4.7 Å apart. Each functional relaxed the atoms and the lattice itself, and went on downhill wherever a vibration at Γ was unstable, alone or with a strain, whose stiffness was taken from the learned potential. So only distortions with this cell's period were tried. The film is a bulk cell with no surfaces, which can stretch and shear out of its plane. Its strain is counted from the stress-free cell's lattice in the same functional, with the shear that its dopants' order gives it, and is positive in tension. Force constants are by central differences: along all 66 directions in PBEsol, and along the soft and polar ones (9 in r²SCAN+rVV10 and 11 in the LDA) in the others, with PBEsol's between the rest. Optical permittivities and Born charges are by perturbation theory, which VASP doesn't have for meta-GGAs. So each permittivity that is labelled r²SCAN+rVV10 has that functional's structure and forces, but PBEsol's optical part and Born charges on that structure. For fields of 1 MV/cm, the atoms are relaxed at fixed strain under the field's forces on their zero-field Born charges, with the symmetry that the field leaves. Gaps are on a finer mesh through Γ. A hybrid's is for the r²SCAN+rVV10 structure, as PBEsol's gap there plus the hybrid's change from it on a coarse mesh. The dielectric-dependent hybrid is PBE0 with its share of exact exchange set to 1 over PBEsol's mean optical permittivity there.", "definitions": "Permittivities are relative and at fixed strain, for one domain with classical ions at 0 K, and have no part from moving walls, hopping defects or carriers. a, b and c are the conventional axes of the ideal rutile structure, as this cell deforms them. Where it shears them, values along a, b and c are along the three perpendicular directions that lie nearest to them. A mean is a third of the trace. A numerical range is for every force constant being 0.1 eV/Å² stiffer or softer, and a permittivity is given as over a value where a direction that carries a dipole is too flat to resolve. The permittivity between two fields is the change in electric displacement over the change in field, each applied to the relaxed cell. An axis's soft mode is the lowest transverse vibration that gives at least a tenth of the ions' permittivity along it, or else the one that gives most. Where several give about a tenth, a slight change in the forces can change which that is. Even with no strain, a film's plane can split equal vibrations, and so their share. A negative frequency is an imaginary one. A polar distortion is one that allows a polarisation which the ions on their ideal sites wouldn't, and may be only a dopant's off-centring. Shifts are from the nearest ideal sites, less the anions' mean shift. Their polarisation has no part from the electrons, and includes that of the atoms that move around a dopant or vacancy, which isn't ferroelectricity. Space groups hold within 0.012 Å, and coordinations are Hoppe's effective ones. A cell's framework is the bonds of the cations on Ti's sites, up to 1.3 times each one's mean length. The cell counts as its phase while it keeps most of the ideal framework's bonds, gains few others, and keeps roughly its shape, so it may be tilted, distorted, or rebuilt around a dopant.", "known_errors": ["Against measurements, where the first method is judged by marks that were set beforehand. In these checks alone, a cell with any polar distortion counts as having a 1/ε of 0, since none of the measured crystals is ferroelectric.", "1/ε of rutile, anatase, SnO₂ and GeO₂ at room temperature, in r²SCAN+rVV10, PBEsol and the LDA: 7 values are off by a mean 27%, 31% and 21%, or with signs −23%, −31% and −19% (mark 20%). That misses.", "1/ε of rutile, titanates and BaZrO₃ under 50 K, in r²SCAN+rVV10, PBEsol and the LDA: 6 values are off by a mean 32%, 49% and 31%, or with signs −27%, −49% and −2.7% (mark 20%). That misses.", "1/ε between undoped oxides or their axes, in r²SCAN+rVV10, PBEsol and the LDA: 20 changes are off by 23%, 24% and 26% of their mean size (mark 50%); the sign is right in 20, 20 and 20 of 20 (mark 80%). That passes. Scored again afterwards, with each polar cell's own permittivity: 20 changes are off by 24%, 26% and 26% of their mean size; the sign is right in 20, 19 and 20 of 20.", "1/ε with doping or alloying, in rutile, perovskites and MgO, where Al in rutile has only a sign, in r²SCAN+rVV10, PBEsol and the LDA: 7 changes are off by 132%, 122% and 136% of their mean size (mark 50%); the sign is right in 8, 5 and 7 of 10 (mark 80%). That misses. Scored again afterwards, with each polar cell's own permittivity: 7 changes are off by 62%, 72% and 63% of their mean size; the sign is right in 8, 6 and 7 of 10.", "Anatase's soft mode under strain, with no measurement on strained rutile, in r²SCAN+rVV10, PBEsol and the LDA: 3 changes are off by 113%, 121% and 62% of their mean size (mark 50%); the sign is right in 3, 3 and 3 of 3 (mark 100%). That misses.", "SrTiO₃'s permittivity between ±1 MV/cm at room temperature, from a fit that is probably extrapolated, and which of two directions in rutile a field lowers more, in r²SCAN+rVV10, PBEsol and the LDA: 1 value is off by 39%, 54% and 17%, or with signs 39%, 54% and 17% (mark 30%); the sign is right in 1, 1 and 1 of 1 (mark 100%). That misses.", "Undoped oxides' soft modes at room temperature, in r²SCAN+rVV10, PBEsol and the LDA: 11 values are off by a mean 17%, 27% and 15%, or with signs −14%, −27% and −9% (mark 15%). That misses.", "Lattice constants from rutile to RuO₂, IrO₂ and SnO₂, in r²SCAN+rVV10, PBEsol and the LDA: 6 changes are off by 10%, 17% and 16% of their mean size (mark 20%); the sign is right in 6, 6 and 6 of 6 (mark 100%). That passes.", "Undoped oxides' lattice constants at room temperature, in r²SCAN+rVV10, PBEsol and the LDA: 12 values are off by a mean 0.2%, 0.3% and 1.2%, or with signs −0.2%, −0.3% and −1.2% (mark 0.5%). That passes.", "Undoped oxides' optical permittivity, which for the first method is PBEsol's on its structure, in r²SCAN+rVV10, PBEsol and the LDA: 7 values are off by a mean 15%, 16% and 15%, or with signs 15%, 16% and 15% (mark 10%). That misses.", "Undoped oxides' gaps, mostly optical ones, in HSE06, the dielectric-dependent hybrid, r²SCAN+rVV10, PBEsol and the LDA: 18 values are off by a mean 8%, 6%, 29%, 42% and 40%, or with signs −2.6%, 3.0%, −29%, −42% and −40% (mark 10%); 11 changes are off by 38%, 20%, 38%, 48% and 43% of their mean size (mark 50%); the sign is right in 10, 11, 10, 9 and 10 of 11 (mark 80%). That passes.", "Undoped rutile TiO₂ is much too soft here. Its permittivity in r²SCAN+rVV10 is about 270 along a and 440 along c, against a measured 90 and 167 at room temperature, and 115 and 251 at 4 K (Samara and Peercy). So it probably turns polar too readily with strain or dopants. In PBEsol even the stress-free crystal distorts, by its vibration at (½, ½, ¼), which the real one doesn't.", "A ferroelectric cell's permittivity is that of one frozen domain. So a dopant or strain that makes it more polar can lower it here, and yet raise it at room temperature, by bringing the Curie point nearer. No such permittivity has a check against measurements.", "A finer k-mesh moved a soft mode's force constant by up to 0.1 eV/Å² in rutile, anatase and SrTiO₃, which is about 3% of a permittivity of 100, and 30% of one of 1,000. Equivalent axes can differ by as much. Four cases were repeated whole on finer meshes, which moved their gaps by under 1%.", "In the first 63 repeats in Quantum ESPRESSO, with other potentials, PBEsol's 1/ε differed by a median 3%. Soft crystals differed more: KTaO₃'s permittivity was about 330 here and 2,500 there, and BaO's 109 and 75.", "A doped cell is one arrangement, and not an average over them. So the arrangement, and the cell's shape, can decide the sign of a change, and of a trend with the share.", "The learned potential slightly favours polar forms. Of the first 135 cells that were searched again from another seed, two ended lower, by 1 and 4 meV per formula unit. "], "static_permittivity_normal_to_the_film": {"r²SCAN+rVV10": 29.3, "PBEsol": 29.1, "LDA": 31.2}, "static_permittivity_along_a_b_c": {"r²SCAN+rVV10": [29.4, 29.4, 67.2], "PBEsol": [29.2, 29.1, 77.7], "LDA": [31.3, 31.3, 67.0]}, "mean_static_permittivity": {"r²SCAN+rVV10": 42.0, "PBEsol": 45.3, "LDA": 43.2}, "principal_static_permittivities": {"r²SCAN+rVV10": [28.0, 30.2, 67.7], "PBEsol": [28.2, 29.4, 78.4], "LDA": [27.8, 34.4, 67.4]}, "optical_permittivity_along_a_b_c": {"PBEsol on the r²SCAN+rVV10 structure": [5.57, 5.58, 6.51], "PBEsol": [5.5, 5.51, 6.46], "LDA": [5.63, 5.64, 6.55]}, "normal to the film": {"static_permittivity's_numerical_range": {"r²SCAN+rVV10": [29.0, 29.7], "PBEsol": [28.8, 29.5], "LDA": [30.8, 31.6]}, "permittivity_between_fields_of_±1_MV_per_cm": {"r²SCAN+rVV10": 29.5, "PBEsol": 29.1, "LDA": 31.4}, "polarisation_gained_in_each_field_uC_per_cm2": {"r²SCAN+rVV10": [2.59, 2.45], "PBEsol": [2.53, 2.44], "LDA": [2.8, 2.59]}, "energy_stored_in_each_field_J_per_cm3": {"r²SCAN+rVV10": [1.31, 1.21], "PBEsol": [1.27, 1.21], "LDA": [1.42, 1.28]}}, "soft_mode_along_a_b_c_per_cm": {"r²SCAN+rVV10": [275, 275, 131], "PBEsol": [264, 264, 129], "LDA": [272, 272, 126]}, "its_share_of_the_ions'_permittivity": {"r²SCAN+rVV10": [0.15, 0.15, 0.22], "PBEsol": [0.16, 0.17, 0.41], "LDA": [0.11, 0.11, 0.13]}, "the_cell's_lowest_and_highest_optical_vibration_per_cm": {"PBEsol": [93, 851]}, "gap_eV": {"r²SCAN+rVV10": 2.57, "PBEsol": 2.17, "LDA": 2.14, "HSE06": 3.8, "dielectric-dependent hybrid": 3.78}, "dielectric-dependent_hybrid's_share_of_exact_exchange": 0.17, "space_group": {"r²SCAN+rVV10": "Cm, whose arrangement is itself polar", "PBEsol": "Cm, whose arrangement is itself polar", "LDA": "Cm, whose arrangement is itself polar"}, "a_b_c_A": {"r²SCAN+rVV10": [4.534, 4.534, 2.954], "PBEsol": [4.549, 4.549, 2.948], "LDA": [4.504, 4.504, 2.927]}, "angles_deg": {"r²SCAN+rVV10": [89.6, 89.6, 88.3], "PBEsol": [89.6, 89.6, 88.1], "LDA": [89.6, 89.6, 88.3]}, "volume_per_formula_unit_A3": {"r²SCAN+rVV10": 30.35, "PBEsol": 30.48, "LDA": 29.68}, "mean_polar_shift_of_Ti_along_a_b_c_A": {"r²SCAN+rVV10": [-0.038, -0.038, 0.042], "PBEsol": [-0.043, -0.043, 0.045], "LDA": [-0.033, -0.033, 0.041]}, "polarisation_of_the_ions'_shifts_by_formal_charges_uC_per_cm2": {"r²SCAN+rVV10": 12.4, "PBEsol": 13.7, "LDA": 11.5}, "as_a_film": {"normal_along_a_b_c": [1.0, -0.01, 0.0], "mean_stress_in_the_plane_GPa": {"r²SCAN+rVV10": 0.0, "PBEsol": 0.0, "LDA": 0.0}, "energy_over_the_stress-free_cell_meV_per_formula_unit": {"r²SCAN+rVV10": 0.0, "PBEsol": 0.0, "LDA": 0.0}}, "what_explains_them_in_r²SCAN+rVV10": {"by_element": {"Al": {"mean_bond_A": 1.873, "shortest_bond_A": 1.781, "coordination": 5.4, "largest_shift_A": 0.29, "mean_PBEsol_born_charge_along_a_b_c_e": [3.45, 3.45, 3.51]}, "Ti": {"mean_bond_A": 1.927, "shortest_bond_A": 1.75, "coordination": 5.4, "largest_shift_A": 0.44, "mean_PBEsol_born_charge_along_a_b_c_e": [5.19, 5.19, 6.38]}, "O": {"largest_shift_A": 0.28, "mean_PBEsol_born_charge_along_a_b_c_e": [-2.54, -2.54, -3.02]}}, "framework's_bonds": {"ideal": 45, "lost": 0, "new": 0}, "cations_on_the_sites_beside_each_anion_vacancy": ["Al Ti Ti"], "valence_edge": {"over_the_mean_potential_at_the_oxygen_cores_eV": 122.69, "elements'_shares": {"O": 0.98}}, "conduction_edge": {"over_the_mean_potential_at_the_oxygen_cores_eV": 125.25, "elements'_shares": {"Ti": 0.89, "O": 0.09}}}, "changes": {"from": "rutile TiO₂ with 2 Al for Ti and 1 O vacancy in 8 formula units, in the lowest arrangement found, stress-free", "1000 over the mean static permittivity": {"r²SCAN+rVV10": 0.0, "PBEsol": 0.0, "LDA": 0.0, "methods_agree_on_the_sign": "too close to tell"}, "the gap, in eV": {"r²SCAN+rVV10": 0.0, "PBEsol": 0.0, "LDA": 0.0, "HSE06": 0.0, "dielectric-dependent hybrid": 0.0, "methods_agree_on_the_sign": "too close to tell"}}, "r²SCAN+rVV10_structure": {"cell_A": [[4.602, 4.602, 0.034], [4.466, -4.466, 0.0], [-4.556, -0.09, -5.925]], "fractional_positions": {"Al": "0.3691 0.8675 0.7351; 0.8748 0.3955 0.7910", "Ti": "0.1054 0.6315 0.2630; 0.3233 0.2530 0.5059; 0.5830 0.1016 0.2031; 0.9818 0.9975 0.9949; 0.7376 0.7520 0.5040; 0.4699 0.4954 0.9908", "O": "0.3697 0.1731 0.7386; 0.3696 0.5655 0.7386; 0.0563 0.7527 0.5054; 0.4505 0.7524 0.5049; 0.1340 0.3209 0.2607; 0.1340 0.9398 0.2607; 0.1909 0.4987 0.9975; 0.8811 0.0817 0.7556; 0.8811 0.6739 0.7556; 0.6064 0.2557 0.5114; 0.6283 0.4251 0.2525; 0.2930 0.9894 0.9789; 0.6850 0.9934 0.9868; 0.6283 0.8274 0.2525; 0.8019 0.5062 0.0124"}}, "run_times": ["a search with the learned potential PET-MAD, 2 runs (23 atoms): 43 to 105 s each on 16 vCPUs (Intel Xeon).", "a search with the learned potential PET-MAD (23 atoms): 110 s on 32 vCPUs (Intel Xeon).", "PBEsol relaxation in VASP, 10 runs (23 atoms): 128 to 295 s each on 16 vCPUs (AMD EPYC, Intel Xeon).", "PBEsol forces on displaced atoms in VASP, 16 runs (23 atoms): 584 to 1,400 s each on 16 vCPUs (AMD EPYC, Intel Xeon).", "r²SCAN+rVV10 relaxation in VASP, 2 runs (23 atoms): 969 to 1,107 s each on 16 vCPUs (AMD EPYC).", "PBEsol permittivity and Born charges by perturbation theory in VASP, 3 runs (23 atoms): 664 to 1,410 s each on 16 vCPUs (AMD EPYC).", "r²SCAN+rVV10 forces on displaced atoms in VASP, 11 runs (23 atoms): 334 to 834 s each on 16 vCPUs (AMD EPYC, Intel Xeon).", "r²SCAN+rVV10 relaxation under constant forces in VASP, 2 runs (23 atoms): 936 to 1,007 s each on 16 vCPUs (AMD EPYC).", "r²SCAN+rVV10 levels on a fine mesh in VASP (23 atoms): 534 s on 16 vCPUs (AMD EPYC).", "PBEsol relaxation under constant forces in VASP, 2 runs (23 atoms): 152 to 320 s each on 16 vCPUs (AMD EPYC).", "PBEsol levels on a fine mesh in VASP, 3 runs (23 atoms): 195 to 269 s each on 16 vCPUs (AMD EPYC).", "LDA relaxation in VASP, 2 runs (23 atoms): 229 to 231 s each on 16 vCPUs (AMD EPYC, Intel Xeon).", "LDA forces on displaced atoms in VASP, 5 runs (23 atoms): 158 to 824 s each on 16 vCPUs (AMD EPYC, Intel Xeon).", "LDA permittivity and Born charges by perturbation theory in VASP (23 atoms): 713 s on 16 vCPUs (AMD EPYC).", "LDA relaxation under constant forces in VASP, 2 runs (23 atoms): 188 to 245 s each on 16 vCPUs (AMD EPYC).", "LDA levels on a fine mesh in VASP (23 atoms): 206 s on 16 vCPUs (AMD EPYC).", "HSE06 single point in VASP, 2 runs (23 atoms): 455 to 590 s each on 32 vCPUs (AMD EPYC).", "dielectric-dependent hybrid single point in VASP (23 atoms): 434 s on 32 vCPUs (Intel Xeon)."]}